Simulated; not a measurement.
{"subject": "A step of wet etching: the Si–O bond of Si(OH)–O at a corner of the prism Si₆O₉, on the edge between its two triangles, whose other corners bear H, attacked in water by HF, with 3 further water molecules", "context": "The cluster is a free molecule that stands for one site of SiO₂, with no lattice to hold it. The etchant is met in dilute HF. Clusters and etchants are crossed systematically, so this needn't be a workable etch, and one step's rate isn't a film's etch rate.", "cluster_smiles": "O[Si:1]12O[SiH]3O[SiH]4O[SiH](O[SiH](O3)O1)O[SiH](O4)[O:2]2", "etchant_smiles": "[FH:3]", "numbered_atoms": "1 is the centre, 2 leaves it, and 3 or an atom like it attacks. Protons on N, O, S and halogens are free to move, so the names are of the starting forms.", "total_charge": 0, "method": {"search": "A learned potential (OrbMol-v2), with a correction for the solvent that we fitted to DFT, searched at random for the complexes, intermediates and saddles, with protons passing directly or by way of the other molecules. It kept only paths on which the named etchant breaks the named bond, though a water may bind the centre too, and which leave the cluster's other bonds whole. So an attack by another of the molecules, on another bond or on a capping group may be faster. Most of that search ran on a quicker network that we taught to copy the potential, which then refined the lowest. All structures are closed shells, so no path by way of radicals, or of the solid's own electrons and holes, was searched.", "structures_and_vibrations": "B3LYP-D4 in PySCF, in a C-PCM continuum of water with SMD's radii (but at least 2 Å for metals), then converged the lowest candidates, followed each saddle downhill to both its ends by relaxations in short steps, and gave the vibrations, by differences of its forces. Its basis is def2-SVP on H to F, and def2-TZVP on heavier atoms without the main groups' f functions, with diffuse functions on N, chalcogens and halogens. Every structure, vibration and energy here is from DFT or beyond. ", "energies": "Final energies are single points by PySCF, in the def2-TZVPD basis with density fitting, in SMD's continuum of water at 25 °C, with SMD18's radii for Br and I and at least 2 Å for each metal. Elements past Kr have def2's scalar-relativistic core potentials, and there is no other relativity, no spin–orbit coupling and no counterpoise correction. The second continuum is C-PCM, with 1.2 times the van der Waals radii (1.32 Å for H, and at least 2.4 Å for metals) and no surface tensions. The values in a vacuum are on the same structures. There most ions with two or more negative charges don't bind their last electrons, which only the basis holds in. CCSD(T) is a composite estimate of its basis limit in a vacuum, with ωB97M-V's solvation energy added: Hartree–Fock in quadruple zeta, MP2's correlation extrapolated from triple and quadruple zeta (both by PySCF), and Psi4's DLPNO-CCSD(T) less its local MP2 in triple zeta, with its normal cut-offs, but for a tight one on pairs and looser ones on triples. The bases are jun-cc-pV(n+d)Z for H, B to F and Al to Cl, cc-pwCVnZ for the d block, and aug-cc-pwCVnZ less its highest diffuse shell for the heavier p block, with core potentials from Cu on. The d block's outer cores and the heavier p block's d shells are correlated, and other cores are frozen. On 14 small reactions of ours, the local approximation was 0.014 eV (0.6% of their mean size) from canonical CCSD(T) on average, and at most 0.04 eV (3%), and bound every complex a little too weakly.", "charges_and_bond_orders": "Charges, Wiberg's bond orders (both in intrinsic atomic orbitals) and frontier levels are ωB97M-V's in SMD. Atoms are numbered by their lines in that point's own structure, and angles are in degrees.", "free_energies": "A free energy adds to each method's energy the zero-point and thermal terms of a rigid rotor and harmonic oscillator, with Grimme's free-rotor entropy for soft modes, at 1 mol/L. Each state is the lowest arrangement that was found for it, with no symmetry number or entropy of conformers, so values are for one bond. Changes of conformer and of hydrogen bonds, the moves of protons away from an intermediate's centre or within the reactants' and products' complexes, and a metal's uptake of water are all taken to be fast.", "barriers_and_rates": "The barrier is the largest rise in free energy along the path, from the separate reactants, their complex, or any intermediate that is reached before that rise's top. B3LYP-D4, with estimated thermal terms, judges which minima off the path are so reached. But where such a minimum seemed deep enough to raise the barrier, and its way in lay within about 30 kJ/mol of that top, ωB97M-V at 25 °C settles it for all methods. Every method's barrier is along the path that is lowest by ωB97M-V, which needn't be its own lowest. Rates are Eyring's, with no tunnelling or recrossing. The continuum is that of pure water at 25 °C at every temperature, which is a rough stand-in for a hot or concentrated bath, and its own entropy is counted in the energy. Bringing molecules together costs a gas's entropy here, so a barrier from the separate reactants probably grows too fast with temperature, by roughly 15 kJ/mol in 100 K, and these rates give no reliable activation energy."}, "known_errors": "These calculations missed their check against measurements, in every method. On 31 measured rates of molecules in water, ωB97M-V's barriers are 13 kJ/mol (17%) off on average, which is over a hundredfold in rate. It orders 49 of 53 clearly different pairs of molecules' rates rightly, but its differences are about as far off as the measured ones are large. Against 19 etch rates of Si, Ge and their compounds, each taken as one site's barrier, it's 27 kJ/mol (30%) off, and orders only 16 of 21 clear pairs rightly, so it doesn't predict selectivities. Its 22 activation energies are 30 kJ/mol (51%) too low on average. No molecule tested an oxidation, fluoride's attack on Si, or any bond of Si or Ge but Si–O, and nothing tested HfO₂, ZrO₂, a low-k film or any III–V compound but AlN. For Si–O bonds, ωB97M-V's barriers are 13 kJ/mol (19%) too high on average for four methylsiloxanes with H₃O⁺ and OH⁻, but 30 (30%) too low against six etch rates of silica. In our own tests, three new searches in place of the one, with an earlier and less thorough way of following them up, moved 102 barriers by 4 kJ/mol (6%) on average, 13 of them by over 10, and by at most 26. Converging and vibrating the structures again in a triple-zeta basis on every atom moved 21 smaller cases' barriers by 1.2 kJ/mol (1.4%) on average, and by at most 4. The forces leave out the grid's response. Adding it, on a finer grid, moved 34 structures' free energies by 0.3 kJ/mol on average (0.4% of a typical barrier), and by at most 3.", "separate_reactants": {"about": "The zero of every level is the cluster alone at 1 mol/L, and the etchant together with its waters at 1 mol/L, each in the continuum.", "cluster": {"centre": "Si2", "centre's_charge": 1.96, "centre's_neighbours": [{"atoms": "Si2–O3", "group": "O(Si), which leaves", "length_ang": 1.629, "bond_order": 0.71, "charge": -1.01, "hydrogen_bonds_accepted": 0}, {"atoms": "Si2–O1", "group": "OH", "length_ang": 1.612, "bond_order": 0.81, "charge": -0.89, "hydrogen_bonds_accepted": 0, "angle_from_the_leaving_atom": 112}, {"atoms": "Si2–O15", "group": "O(Si)", "length_ang": 1.639, "bond_order": 0.7, "charge": -1.01, "hydrogen_bonds_accepted": 0, "angle_from_the_leaving_atom": 108}, {"atoms": "Si2–O16", "group": "O(Si)", "length_ang": 1.635, "bond_order": 0.71, "charge": -1.01, "hydrogen_bonds_accepted": 0, "angle_from_the_leaving_atom": 110}], "highest_filled_eV": -11.889, "lowest_empty_eV": 0.736}, "etchant_with_its_waters": {"molecules": "HF + 3 H₂O", "highest_filled_eV": -11.694}}, "mechanism": "associative: the centre takes a new group, and the bond breaks afterwards", "lowest_path_found": [{"point": "the reactants' complex", "molecules": "Si₆H₆O₁₀ + HF + 3 H₂O", "free_energy_at_25_C_kJ_per_mol": {"ωB97M-V": 25.2, "PBE0-D3(BJ)": 18.1, "r²SCAN-D4": 19.8, "LC-ωPBE-D3(BJ)": 22.9, "ωB97M-V in C-PCM": 26.3}, "energy_without_thermal_terms_by_ωB97M-V_kJ_per_mol": -30.4, "centre": "Si2", "centre's_charge": 1.94, "centre's_neighbours": [{"atoms": "Si2–O16", "group": "O(Si), which leaves", "length_ang": 1.633, "bond_order": 0.7, "charge": -1.0, "hydrogen_bonds_accepted": 0}, {"atoms": "Si2–O1", "group": "OH", "length_ang": 1.595, "bond_order": 0.86, "charge": -0.92, "hydrogen_bonds_accepted": 0, "angle_from_the_leaving_atom": 112}, {"atoms": "Si2–O3", "group": "O(Si)", "length_ang": 1.656, "bond_order": 0.67, "charge": -1.01, "hydrogen_bonds_accepted": 1, "angle_from_the_leaving_atom": 107}, {"atoms": "Si2–O12", "group": "O(Si)", "length_ang": 1.636, "bond_order": 0.71, "charge": -1.01, "hydrogen_bonds_accepted": 0, "angle_from_the_leaving_atom": 109}]}, {"point": "saddle 1", "what": "Between the two ends of its descents, Si2–F17 forms.", "unstable_mode_per_cm": "184i", "that_mode_mostly_changes": ["Si2–F17"], "free_energy_at_25_C_kJ_per_mol": {"ωB97M-V": 47.6, "PBE0-D3(BJ)": 49.2, "r²SCAN-D4": 43.2, "LC-ωPBE-D3(BJ)": 48.7, "ωB97M-V in C-PCM": 54.8}, "energy_without_thermal_terms_by_ωB97M-V_kJ_per_mol": -8.6, "centre": "Si2", "centre's_charge": 1.92, "centre's_neighbours": [{"atoms": "Si2–O16", "group": "O(Si), which leaves", "length_ang": 1.643, "bond_order": 0.68, "charge": -1.0, "hydrogen_bonds_accepted": 0}, {"atoms": "Si2–O1", "group": "OH", "length_ang": 1.63, "bond_order": 0.79, "charge": -0.9, "hydrogen_bonds_accepted": 0, "angle_from_the_leaving_atom": 118}, {"atoms": "Si2–O3", "group": "O(Si)", "length_ang": 1.647, "bond_order": 0.69, "charge": -1.01, "hydrogen_bonds_accepted": 0, "angle_from_the_leaving_atom": 113}, {"atoms": "Si2–O12", "group": "O(Si)", "length_ang": 1.68, "bond_order": 0.63, "charge": -1.02, "hydrogen_bonds_accepted": 0, "angle_from_the_leaving_atom": 101}, {"atoms": "Si2–F17", "group": "F", "length_ang": 2.267, "bond_order": 0.19, "charge": -0.63, "hydrogen_bonds_accepted": 1, "angle_from_the_leaving_atom": 82}], "other_imaginary_modes_counted_as_real_per_cm": ["7i"]}, {"point": "intermediate 1", "what": "an adduct", "molecules": "Si₆H₆O₁₀F⁻ + H₃O⁺ + 2 H₂O", "free_energy_at_25_C_kJ_per_mol": {"ωB97M-V": 42.9, "PBE0-D3(BJ)": 41.8, "r²SCAN-D4": 35.9, "LC-ωPBE-D3(BJ)": 43.4, "ωB97M-V in C-PCM": 54.7}, "energy_without_thermal_terms_by_ωB97M-V_kJ_per_mol": -28.1, "centre": "Si2", "centre's_charge": 1.91, "centre's_neighbours": [{"atoms": "Si2–O16", "group": "O(Si), which leaves", "length_ang": 1.674, "bond_order": 0.64, "charge": -1.01, "hydrogen_bonds_accepted": 0}, {"atoms": "Si2–O1", "group": "OH", "length_ang": 1.68, "bond_order": 0.7, "charge": -0.87, "hydrogen_bonds_accepted": 1, "angle_from_the_leaving_atom": 121}, {"atoms": "Si2–O3", "group": "O(Si)", "length_ang": 1.67, "bond_order": 0.66, "charge": -1.01, "hydrogen_bonds_accepted": 0, "angle_from_the_leaving_atom": 116}, {"atoms": "Si2–O12", "group": "O(Si)", "length_ang": 1.819, "bond_order": 0.48, "charge": -1.0, "hydrogen_bonds_accepted": 1, "angle_from_the_leaving_atom": 90}, {"atoms": "Si2–F17", "group": "F", "length_ang": 1.714, "bond_order": 0.5, "charge": -0.65, "hydrogen_bonds_accepted": 0, "angle_from_the_leaving_atom": 91}]}, {"point": "saddle 2", "what": "Between the two ends of its descents, H30 moves from O20 to O19 and H31 moves from O19 to O16.", "unstable_mode_per_cm": "204i", "that_mode_mostly_changes": ["O19–H31", "O16–H31"], "free_energy_at_25_C_kJ_per_mol": {"ωB97M-V": 60.2, "PBE0-D3(BJ)": 63.7, "r²SCAN-D4": 55.7, "LC-ωPBE-D3(BJ)": 61.8, "ωB97M-V in C-PCM": 63.9}, "energy_without_thermal_terms_by_ωB97M-V_kJ_per_mol": 0.4, "centre": "Si2", "centre's_charge": 1.92, "centre's_neighbours": [{"atoms": "Si2–O16", "group": "OH(Si), which leaves", "length_ang": 1.946, "bond_order": 0.37, "charge": -0.88, "hydrogen_bonds_accepted": 0}, {"atoms": "Si2–O1", "group": "OH", "length_ang": 1.644, "bond_order": 0.78, "charge": -0.89, "hydrogen_bonds_accepted": 0, "angle_from_the_leaving_atom": 83}, {"atoms": "Si2–O3", "group": "O(Si)", "length_ang": 1.66, "bond_order": 0.66, "charge": -1.02, "hydrogen_bonds_accepted": 0, "angle_from_the_leaving_atom": 89}, {"atoms": "Si2–O12", "group": "O(Si)", "length_ang": 1.675, "bond_order": 0.63, "charge": -1.01, "hydrogen_bonds_accepted": 1, "angle_from_the_leaving_atom": 89}, {"atoms": "Si2–F17", "group": "F", "length_ang": 1.697, "bond_order": 0.52, "charge": -0.63, "hydrogen_bonds_accepted": 0, "angle_from_the_leaving_atom": 176}], "other_changing_bonds": [{"atoms": "O16–H31", "length_ang": 1.124, "bond_order": 0.5}, {"atoms": "O19–H31", "length_ang": 1.322, "bond_order": 0.32}, {"atoms": "O20–H30", "length_ang": 1.626, "bond_order": 0.15}]}, {"point": "intermediate 2", "what": "an adduct", "molecules": "Si₆H₇O₁₀F + 3 H₂O", "free_energy_at_25_C_kJ_per_mol": {"ωB97M-V": 56.1, "PBE0-D3(BJ)": 61.1, "r²SCAN-D4": 54.0, "LC-ωPBE-D3(BJ)": 59.2, "ωB97M-V in C-PCM": 57.6}, "energy_without_thermal_terms_by_ωB97M-V_kJ_per_mol": -0.1, "centre": "Si2", "centre's_charge": 1.93, "centre's_neighbours": [{"atoms": "Si2–O16", "group": "OH(Si), which leaves", "length_ang": 2.0, "bond_order": 0.33, "charge": -0.86, "hydrogen_bonds_accepted": 0}, {"atoms": "Si2–O1", "group": "OH", "length_ang": 1.64, "bond_order": 0.78, "charge": -0.89, "hydrogen_bonds_accepted": 0, "angle_from_the_leaving_atom": 82}, {"atoms": "Si2–O3", "group": "O(Si)", "length_ang": 1.656, "bond_order": 0.67, "charge": -1.02, "hydrogen_bonds_accepted": 0, "angle_from_the_leaving_atom": 88}, {"atoms": "Si2–O12", "group": "O(Si)", "length_ang": 1.67, "bond_order": 0.64, "charge": -1.01, "hydrogen_bonds_accepted": 1, "angle_from_the_leaving_atom": 88}, {"atoms": "Si2–F17", "group": "F", "length_ang": 1.686, "bond_order": 0.53, "charge": -0.62, "hydrogen_bonds_accepted": 0, "angle_from_the_leaving_atom": 176}], "imaginary_modes_counted_as_real_per_cm": ["13i"]}, {"point": "saddle 3", "what": "Between the two ends of its descents, Si2–O16 breaks.", "unstable_mode_per_cm": "70i", "that_mode_mostly_changes": ["Si2–O16"], "free_energy_at_25_C_kJ_per_mol": {"ωB97M-V": 60.1, "PBE0-D3(BJ)": 66.4, "r²SCAN-D4": 59.8, "LC-ωPBE-D3(BJ)": 65.2, "ωB97M-V in C-PCM": 61.2}, "energy_without_thermal_terms_by_ωB97M-V_kJ_per_mol": 0.1, "centre": "Si2", "centre's_charge": 1.94, "centre's_neighbours": [{"atoms": "Si2–O16", "group": "OH(Si), which leaves", "length_ang": 2.122, "bond_order": 0.27, "charge": -0.86, "hydrogen_bonds_accepted": 0}, {"atoms": "Si2–O1", "group": "OH", "length_ang": 1.632, "bond_order": 0.79, "charge": -0.88, "hydrogen_bonds_accepted": 0, "angle_from_the_leaving_atom": 80}, {"atoms": "Si2–O3", "group": "O(Si)", "length_ang": 1.661, "bond_order": 0.66, "charge": -1.0, "hydrogen_bonds_accepted": 1, "angle_from_the_leaving_atom": 86}, {"atoms": "Si2–O12", "group": "O(Si)", "length_ang": 1.648, "bond_order": 0.68, "charge": -1.01, "hydrogen_bonds_accepted": 0, "angle_from_the_leaving_atom": 87}, {"atoms": "Si2–F17", "group": "F", "length_ang": 1.67, "bond_order": 0.55, "charge": -0.62, "hydrogen_bonds_accepted": 0, "angle_from_the_leaving_atom": 175}]}, {"point": "the products' complex", "molecules": "Si₆H₇O₁₀F + 3 H₂O", "free_energy_at_25_C_kJ_per_mol": {"ωB97M-V": 11.1, "PBE0-D3(BJ)": 8.5, "r²SCAN-D4": 5.1, "LC-ωPBE-D3(BJ)": 15.9, "ωB97M-V in C-PCM": 12.7}, "energy_without_thermal_terms_by_ωB97M-V_kJ_per_mol": -45.9, "centre": "Si2", "centre's_charge": 2.0, "centre's_neighbours": [{"atoms": "Si2–O16", "group": "OH(Si), which leaves", "length_ang": 3.872, "bond_order": 0, "charge": -0.91, "hydrogen_bonds_accepted": 0}, {"atoms": "Si2–O1", "group": "OH", "length_ang": 1.6, "bond_order": 0.82, "charge": -0.91, "hydrogen_bonds_accepted": 1}, {"atoms": "Si2–O3", "group": "O(Si)", "length_ang": 1.628, "bond_order": 0.73, "charge": -1.01, "hydrogen_bonds_accepted": 0}, {"atoms": "Si2–O12", "group": "O(Si)", "length_ang": 1.639, "bond_order": 0.7, "charge": -1.01, "hydrogen_bonds_accepted": 1}, {"atoms": "Si2–F17", "group": "F", "length_ang": 1.599, "bond_order": 0.65, "charge": -0.57, "hydrogen_bonds_accepted": 0}]}], "barrier": {"at_25_C_kJ_per_mol": {"ωB97M-V": 60.2, "PBE0-D3(BJ)": 66.4, "r²SCAN-D4": 59.8, "LC-ωPBE-D3(BJ)": 65.2, "ωB97M-V in C-PCM": 63.9}, "range_over_the_methods_kJ_per_mol": 6.6, "that_range_as_percent_of_ωB97M-V's_barrier": 11, "by_ωB97M-V_it_runs": "from the separate reactants to saddle 2", "its_parts_by_ωB97M-V_kJ_per_mol": {"energy_in_a_vacuum": -8.1, "the_continuum": 8.4, "zero_point_energy": 5.0, "thermal_enthalpy": -0.9, "minus_T_times_entropy": 55.8}, "the_same_rise_by_the_structures'_B3LYP-D4_kJ_per_mol": 64.1}, "rates": [{"celsius": 25, "barrier_by_ωB97M-V_kJ_per_mol": 60.2, "log10_of_the_rate_per_second_with_1_mol_per_L_of_etchant": {"ωB97M-V": 2.2, "PBE0-D3(BJ)": 1.2, "r²SCAN-D4": 2.3, "LC-ωPBE-D3(BJ)": 1.4, "ωB97M-V in C-PCM": 1.6}, "log10_of_the_dilute_rate_constant_from_the_separate_reactants_by_ωB97M-V_L_per_mol_s": 2.2}, {"celsius": 80, "barrier_by_ωB97M-V_kJ_per_mol": 71.0, "log10_of_the_rate_per_second_with_1_mol_per_L_of_etchant": {"ωB97M-V": 2.4, "PBE0-D3(BJ)": 1.5, "r²SCAN-D4": 2.5, "LC-ωPBE-D3(BJ)": 1.7, "ωB97M-V in C-PCM": 1.8}}], "another_path": {"mechanism": "associative: the centre takes a new group, and the bond breaks afterwards", "points": ["the reactants' complex", "saddle 1", "intermediate 1", {"point": "saddle 4", "what": "Between the two ends of its descents, Si2–O16 breaks, H29 moves from O19 to O18 and H32 moves from O18 to O16.", "unstable_mode_per_cm": "357i", "that_mode_mostly_changes": ["O18–H32", "O16–H32"], "free_energy_at_25_C_kJ_per_mol": {"ωB97M-V": 60.5, "PBE0-D3(BJ)": 63.8, "r²SCAN-D4": 55.3, "LC-ωPBE-D3(BJ)": 62.1, "ωB97M-V in C-PCM": 65.0}, "energy_without_thermal_terms_by_ωB97M-V_kJ_per_mol": 3.3, "centre": "Si2", "centre's_charge": 1.92, "centre's_neighbours": [{"atoms": "Si2–O16", "group": "OH(Si), which leaves", "length_ang": 1.937, "bond_order": 0.38, "charge": -0.89, "hydrogen_bonds_accepted": 0}, {"atoms": "Si2–O1", "group": "OH", "length_ang": 1.644, "bond_order": 0.78, "charge": -0.89, "hydrogen_bonds_accepted": 0, "angle_from_the_leaving_atom": 84}, {"atoms": "Si2–O3", "group": "O(Si)", "length_ang": 1.661, "bond_order": 0.66, "charge": -1.02, "hydrogen_bonds_accepted": 0, "angle_from_the_leaving_atom": 89}, {"atoms": "Si2–O12", "group": "O(Si)", "length_ang": 1.676, "bond_order": 0.63, "charge": -1.0, "hydrogen_bonds_accepted": 1, "angle_from_the_leaving_atom": 89}, {"atoms": "Si2–F17", "group": "F", "length_ang": 1.7, "bond_order": 0.52, "charge": -0.63, "hydrogen_bonds_accepted": 0, "angle_from_the_leaving_atom": 176}], "other_changing_bonds": [{"atoms": "O16–H32", "length_ang": 1.144, "bond_order": 0.47}, {"atoms": "O18–H32", "length_ang": 1.295, "bond_order": 0.34}, {"atoms": "O19–H29", "length_ang": 1.61, "bond_order": 0.15}]}, "the products' complex"], "barrier_at_25_C_kJ_per_mol": {"ωB97M-V": 60.5, "PBE0-D3(BJ)": 63.8, "r²SCAN-D4": 55.3, "LC-ωPBE-D3(BJ)": 62.1, "ωB97M-V in C-PCM": 65.0}}, "net_reaction": {"about": "That bond's reaction with the neutral reagent, between separate molecules in the continuum with no explicit water, each at 1 mol/L but for water, which is pure. Against eight measured equilibria, ωB97M-V's net reactions are 28 kJ/mol (109%) too favourable for the four in which HF replaces a borate's OH, and 6 (47%) off on average for the rest. Against the NBS tables (Wagman et al., J. Phys. Chem. Ref. Data 11, Suppl. 2, 1982), ωB97M-V in SMD hydrates a lone HF 14 kJ/mol (43%) too weakly, and a water 4 kJ/mol (16%) too strongly, which by itself makes the side with HF too high.", "smiles": "F + O[Si]12O[SiH]3O[SiH]4O[SiH](O3)O[SiH](O[SiH](O4)O1)O2 >> O[SiH]1O[SiH]2O[SiH](O1)O[SiH]1O[SiH](O2)O[Si](O)(F)O1", "free_energy_at_25_C_kJ_per_mol": {"ωB97M-V": -13.9, "PBE0-D3(BJ)": -16.5, "r²SCAN-D4": -22.1, "LC-ωPBE-D3(BJ)": -8.9, "CCSD(T)": -15.7, "ωB97M-V in C-PCM": -11.0}, "energy_without_thermal_terms_by_ωB97M-V_kJ_per_mol": -51.8}, "starts_in_the_search": 10572, "series": ["SiOH with three bridges to a siloxane cage, in which what changes is the cage", "Si(OH)–O at a corner of the prism Si₆O₉, on the edge between its two triangles, whose other corners bear H with each etchant"], "structures_ang": {"the separate cluster": ["O -0.944 -2.600 2.457", "Si -0.558 -1.480 1.365", "O 0.094 -2.146 0.029", "Si 0.745 -1.640 -1.383", "O -0.365 -0.723 -2.177", "Si -0.638 0.900 -2.189", "O 0.791 1.589 -1.754", "Si 2.067 1.010 -0.892", "O 1.995 -0.626 -1.045", "O 1.855 1.397 0.682", "Si 0.745 1.166 1.860", "O -0.700 1.759 1.345", "Si -1.958 1.045 0.561", "O -1.756 1.251 -1.049", "O -1.833 -0.558 0.904", "O 0.513 -0.452 2.049", "H -1.411 -3.411 2.204", "H 1.170 -2.788 -2.175", "H -1.091 1.366 -3.493", "H 3.335 1.547 -1.371", "H 1.186 1.798 3.096", "H -3.242 1.594 0.977"], "the reactants' complex": ["O -2.577 0.733 1.428", "Si -1.013 0.700 1.117", "O -0.387 -0.833 1.125", "Si 1.063 -1.420 1.654", "O 2.090 -1.452 0.383", "Si 2.717 -0.420 -0.717", "O 3.469 0.806 0.072", "Si 2.938 2.278 0.582", "O 2.400 2.134 2.118", "Si 1.293 1.271 2.956", "O 1.611 -0.331 2.752", "O -0.182 1.506 2.272", "O 1.661 2.634 -0.392", "Si 0.637 1.687 -1.258", "O 1.463 0.281 -1.537", "O -0.668 1.344 -0.344", "F -3.843 -1.939 -1.394", "O -4.323 0.564 -0.496", "O -1.563 -2.478 -0.921", "O -0.078 -1.691 -3.007", "H -3.270 0.676 0.695", "H 0.927 -2.755 2.222", "H 3.614 -1.129 -1.619", "H 3.982 3.291 0.507", "H 1.314 1.657 4.360", "H 0.228 2.317 -2.507", "H -1.228 -1.957 -0.164", "H -5.237 0.623 -0.178", "H -2.846 -2.164 -1.181", "H -4.228 -0.348 -0.853", "H 0.526 -2.374 -3.339", "H -0.994 -2.212 -1.697", "H 0.505 -0.998 -2.641"], "saddle 1": ["O 2.342 2.551 -1.429", "Si 1.217 1.427 -1.076", "O 0.086 1.710 0.088", "Si -1.539 1.562 0.160", "O -1.899 0.040 0.661", "Si -1.673 -1.496 0.159", "O -2.246 -1.654 -1.371", "Si -1.519 -1.507 -2.841", "O -1.696 0.028 -3.365", "Si -1.307 1.522 -2.803", "O -2.099 1.748 -1.375", "O 0.278 1.579 -2.461", "O 0.077 -1.795 -2.565", "Si 1.002 -1.630 -1.217", "O -0.050 -1.791 0.055", "O 1.661 -0.153 -1.160", "F 2.547 1.360 0.759", "O 1.744 0.321 2.724", "O -0.707 1.061 3.350", "O 1.432 -2.267 2.450", "H 3.018 2.640 -0.738", "H -2.147 2.533 1.060", "H -2.316 -2.422 1.083", "H -2.077 -2.440 -3.814", "H -1.711 2.515 -3.795", "H 2.039 -2.653 -1.159", "H -1.348 0.377 3.094", "H 0.812 0.626 2.947", "H 1.691 -0.680 2.605", "H -0.820 1.163 4.309", "H 0.881 -2.300 1.643", "H 2.098 0.803 1.786", "H 2.229 -2.776 2.236"], "intermediate 1": ["O 0.597 -2.953 -0.202", "Si 1.224 -1.402 -0.353", "O 2.487 -0.835 0.581", "Si 2.806 0.245 1.746", "O 3.070 1.718 1.069", "Si 2.280 2.775 0.109", "O 0.872 3.215 0.839", "Si -0.647 2.595 0.732", "O -0.832 1.444 1.873", "Si -0.084 0.015 2.217", "O 1.459 0.344 2.686", "O -0.023 -0.871 0.860", "O -0.738 1.892 -0.760", "Si 0.446 1.246 -1.730", "O 1.832 2.013 -1.275", "O 0.595 -0.337 -1.481", "F 2.350 -1.991 -1.505", "O -3.244 0.689 -1.361", "O -2.475 -1.297 0.057", "O -1.947 -3.492 -1.104", "H 1.110 -3.592 -0.721", "H 3.974 -0.126 2.539", "H 3.126 3.932 -0.158", "H -1.664 3.627 0.889", "H -0.826 -0.628 3.301", "H 0.123 1.519 -3.127", "H -2.325 -4.273 -0.670", "H -3.338 0.510 -2.310", "H -2.466 1.277 -1.282", "H -2.798 -0.543 -0.562", "H -1.013 -3.433 -0.784", "H -2.409 -2.188 -0.457", "H -1.521 -1.094 0.342"], "saddle 2": ["O 2.211 -0.206 -1.887", "Si 0.585 -0.306 -1.672", "O -0.524 0.805 -2.212", "Si -2.130 0.592 -2.436", "O -2.910 1.737 -1.558", "Si -2.761 2.246 -0.012", "O -3.236 1.038 0.999", "Si -2.386 -0.157 1.744", "O -2.394 -1.488 0.794", "Si -1.758 -1.833 -0.677", "O -2.490 -0.885 -1.802", "O -0.178 -1.382 -0.639", "O -0.840 0.396 1.840", "Si -0.016 1.545 1.005", "O -1.163 2.480 0.300", "O 0.947 0.840 -0.141", "F 0.390 -1.321 -3.018", "O 1.197 -2.119 1.735", "O 3.284 1.126 0.506", "O 3.778 -1.268 1.471", "H 2.534 -0.720 -2.641", "H -2.553 0.683 -3.830", "H -3.543 3.459 0.195", "H -2.938 -0.474 3.056", "H -1.952 -3.250 -0.968", "H 0.844 2.325 1.890", "H 0.755 -1.559 2.393", "H 0.752 -1.887 0.893", "H 2.856 -1.608 1.612", "H 3.557 0.233 0.886", "H 2.039 0.960 0.093", "H 3.851 1.275 -0.268", "H 4.194 -1.279 2.347"], "intermediate 2": ["O 2.391 -0.176 -1.736", "Si 0.819 -0.619 -1.586", "O -0.440 0.053 -2.426", "Si -1.951 -0.545 -2.619", "O -3.011 0.587 -2.093", "Si -3.122 1.483 -0.731", "O -3.419 0.487 0.544", "Si -2.407 -0.257 1.606", "O -2.047 -1.749 1.042", "Si -1.236 -2.302 -0.269", "O -2.049 -1.856 -1.625", "O 0.208 -1.514 -0.316", "O -1.029 0.640 1.602", "Si -0.399 1.706 0.528", "O -1.647 2.149 -0.436", "O 0.782 0.974 -0.376", "F 0.981 -1.950 -2.608", "O 3.202 0.723 2.560", "O 2.983 1.975 0.225", "O 1.581 -1.441 2.174", "H 2.908 -0.757 -2.314", "H -2.270 -0.904 -3.997", "H -4.161 2.495 -0.877", "H -2.996 -0.354 2.936", "H -1.101 -3.752 -0.182", "H 0.203 2.852 1.203", "H 2.599 -0.055 2.441", "H 2.808 1.244 3.277", "H 1.136 -1.445 1.302", "H 3.677 1.646 -0.369", "H 1.754 1.374 -0.184", "H 3.155 1.543 1.112", "H 2.099 -2.259 2.193"], "saddle 3": ["O 2.162 -1.662 -0.623", "Si 0.535 -1.559 -0.700", "O -0.271 -0.303 -1.429", "Si -1.878 -0.247 -1.792", "O -2.488 1.106 -1.107", "Si -2.463 1.746 0.399", "O -3.247 0.725 1.424", "Si -2.697 -0.495 2.380", "O -2.809 -1.905 1.558", "Si -2.108 -2.502 0.206", "O -2.548 -1.565 -1.076", "O -0.484 -2.319 0.348", "O -1.105 -0.178 2.633", "Si -0.013 0.755 1.840", "O -0.905 1.780 0.918", "O 0.932 -0.194 0.876", "F 0.358 -2.637 -1.963", "O 3.785 1.858 -0.962", "O 3.364 0.415 1.261", "O 1.196 2.116 -1.802", "H 2.555 -2.253 -1.284", "H -2.138 -0.229 -3.227", "H -3.070 3.071 0.387", "H -3.447 -0.582 3.627", "H -2.520 -3.888 0.015", "H 0.844 1.488 2.768", "H 4.283 1.375 -1.639", "H 2.866 1.936 -1.322", "H 0.690 1.289 -1.668", "H 3.951 -0.356 1.267", "H 1.950 -0.020 0.998", "H 3.605 0.930 0.441", "H 1.116 2.304 -2.749"], "the products' complex": ["O -0.157 2.073 0.402", "Si -1.278 1.644 -0.656", "O -0.655 1.586 -2.158", "Si -0.607 0.422 -3.325", "O 0.901 -0.184 -3.411", "Si 1.946 -1.223 -2.709", "O 1.105 -2.519 -2.141", "Si 0.418 -2.806 -0.678", "O -1.155 -2.369 -0.731", "Si -2.124 -1.186 -1.292", "O -1.634 -0.751 -2.798", "O -1.906 0.160 -0.355", "O 1.196 -1.820 0.389", "Si 2.439 -0.728 0.239", "O 2.614 -0.520 -1.388", "O 2.082 0.656 0.993", "F -2.482 2.696 -0.629", "O -0.840 -0.913 2.345", "O -0.042 0.992 4.141", "O -0.615 3.152 2.653", "H 1.277 1.183 0.762", "H -1.011 0.952 -4.622", "H 2.958 -1.626 -3.680", "H 0.521 -4.211 -0.300", "H -3.512 -1.630 -1.278", "H 3.667 -1.261 0.828", "H -0.076 -1.257 1.849", "H -1.379 -0.476 1.664", "H -0.358 2.544 1.297", "H -0.398 2.413 3.287", "H -0.327 0.274 3.521", "H -0.585 0.874 4.935", "H 0.018 3.861 2.846"], "saddle 4": ["O 0.816 -2.723 0.120", "Si 1.235 -1.144 0.304", "O 1.566 -0.394 1.748", "Si 2.401 0.990 1.990", "O 1.431 2.018 2.824", "Si -0.122 2.488 2.625", "O -0.242 3.377 1.246", "Si -0.604 2.945 -0.300", "O 0.783 2.623 -1.103", "Si 1.925 1.456 -0.954", "O 2.674 1.632 0.497", "O 1.137 0.014 -0.903", "O -1.463 1.549 -0.176", "Si -1.580 0.415 1.003", "O -1.035 1.144 2.367", "O -0.658 -0.907 0.636", "F 2.873 -1.466 -0.022", "O -2.055 -2.853 0.182", "O -1.912 -2.954 -2.429", "O -0.813 -0.509 -2.891", "H 1.561 -3.297 -0.110", "H 3.652 0.810 2.721", "H -0.572 3.241 3.790", "H -1.351 3.991 -0.989", "H 2.873 1.562 -2.058", "H -2.959 -0.044 1.158", "H -0.139 -0.310 -2.210", "H -2.980 -2.686 0.428", "H -2.040 -2.951 -0.825", "H -1.297 -3.640 -2.731", "H -0.340 -0.449 -3.735", "H -1.295 -1.838 0.443", "H -1.471 -2.091 -2.645"]}, "run_times": ["search by a learned potential (OrbMol-v2) plus a model of solvation (33 atoms): 1,103 s on 32 vCPUs (AMD EPYC).", "convergence of saddles, with the descents to their ends, by B3LYP-D4 in C-PCM water, in PySCF, 4 runs (33 atoms): 1,348 to 2,583 s each on 16 vCPUs (AMD EPYC).", "relaxation of the lowest candidates by B3LYP-D4 in C-PCM water, in PySCF, 7 runs (22 to 33 atoms): 158 to 1,469 s each on 16 vCPUs (AMD EPYC).", "vibrations by B3LYP-D4 in C-PCM water, in PySCF, 18 runs (22 to 33 atoms): 640 to 1,423 s each on 32 vCPUs (AMD EPYC, Intel Xeon).", "search by a learned potential (OrbMol-v2) plus a model of solvation, 3 runs (11 to 24 atoms): 238 to 321 s each on 16 vCPUs (AMD EPYC, Intel Xeon).", "relaxation of the lowest candidates by B3LYP-D4 in C-PCM water, in PySCF, 2 runs (2 to 11 atoms): 12 to 117 s each on 4 vCPUs (AMD EPYC).", "vibrations by B3LYP-D4 in C-PCM water, in PySCF, 2 runs (2 to 11 atoms): 7 to 113 s each on 4 vCPUs (AMD EPYC).", "search by a learned potential (OrbMol-v2) plus a model of solvation (2 atoms): 11 s on 4 vCPUs (AMD EPYC).", "def2-TZVPD single points in PySCF, in four functionals in SMD water, and in ωB97M-V also in C-PCM and a vacuum, 8 runs (33 atoms): 852 to 1,195 s each on 16 vCPUs (AMD EPYC).", "def2-TZVPD single points in PySCF, in four functionals in SMD water, and in ωB97M-V also in C-PCM and a vacuum, 2 runs (22 to 24 atoms): 716 to 783 s each on 8 vCPUs (AMD EPYC).", "def2-TZVPD single points in PySCF, in four functionals in SMD water, and in ωB97M-V also in C-PCM and a vacuum, 2 runs (2 to 11 atoms): 11 to 71 s each on 4 vCPUs (AMD EPYC)."]}